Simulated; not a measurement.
{"formula": "CeYCu2O2Te2", "space_group": "P4mm", "property": "band gap", "method": {"name": "HSE06, without phonons or spin–orbit coupling", "program": "dft", "known_error": "We have no test on such magnets, and in our tests on 44 magnetic insulators of 3d metals HSE06 missed the measured gap by 0.7 eV on average."}, "notes": ["Whether the gap is direct is judged in the zone of the magnetic cell, which is twice as large as the crystal's primitive cell and folds its bands.", "Spin–orbit coupling, which is left out, splits a partly filled f shell, and may change this gap markedly.", "The remaining notes are on the crystal's structure and ground state.", "r²SCAN leaves the 4f electron of trivalent Ce at the Fermi level, which can make an insulator a metal. A partly filled 4f shell has several states in r²SCAN, and a calculation can end in one that is up to 0.1 eV per atom above the lowest.", "r²SCAN can choose the wrong magnetic order, or give one to a crystal that really has none."], "caution": "The crystal's structure or ground state is in some doubt; see the notes after the results.", "structure": {"cell": {"a": 4.062, "c": 9.373}, "sites": [["Ce", "1a", 0, 0, 0], ["Y", "1b", 0.5, 0.5, 0.2384], ["Cu", "2c", 0.5, 0, 0.6213], ["O", "2c", 0.5, 0, 0.1294], ["Te", "1a", 0, 0, 0.4399], ["Te", "1b", 0.5, 0.5, 0.8013]], "relaxed_in": "r²SCAN", "starting_structure": "a calculated one from the Open Quantum Materials Database"}, "values": {"band_gap_eV": 2.01, "gap_type": "indirect", "least_direct_gap_eV": 2.33, "band_gap_with_spin_orbit_eV": null}, "ground_state": {"method": "r²SCAN", "program": "dft", "energy_above_hull_meV_per_atom": 37, "band_gap_eV": 0.67, "band_gap_with_spin_orbit_eV": 0.64, "magnetic_order": "antiferromagnetic", "kind_of_order_is_decided_in_this_method": false}, "notes_on_the_results": {"notes": ["HSE06 with spin–orbit coupling isn't set up here for magnets. The change that the coupling makes in r²SCAN would leave a gap of 1.99 eV, but what it does to this partly filled shell there needn't hold in HSE06.", "The remaining notes are on the crystal's structure and ground state.", "The magnetic order is undecided, since the states that were compared may fill their orbitals differently.", "A run with spin–orbit coupling can settle in several states, so it was started both afresh and from the saved density of a run without the coupling. The start from the density gives the values with the coupling, since it ended 68 meV per Ce atom below the fresh start, which had a gap of 0.62 eV. The run without the coupling on the same k-mesh was started from the saved density too, since a fresh one doesn't reliably find the ground state. These starts can't rule out a still lower state. Each run that read the density was on the DFT code, and its time includes a repeat of the run that saved it."]}, "run_times": {"this_property": ["HSE06 single point with band energies (16 atoms, 32 k-points, bands at 2 k-points, spin-polarised): 6.7 min on 16 vCPUs (AMD EPYC)."]}}